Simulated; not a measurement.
{"formula": "MgGa2SnAs4", "space_group": "I-42m", "property": "large polarons", "method": {"name": "r²SCAN+rVV10, by Fröhlich's model and Feynman's solution of it, from the band masses, the Born charges and the vibrations at Γ, with the response to a field in r²SCAN", "program": "dft", "known_error": "In our tests on six simple semiconductors and halides, the electrons' coupling lay within 20% of the value that follows from measurements in five (listed by Devreese, arXiv:cond-mat/0004497) and was half of it in CuCl (whose measured phonon we took from memory), and holes, edges of d or f bands and compounds of Pb, Bi or Po weren't tested."}, "notes": ["Spin–orbit coupling is left out. Where an edge is made of the levels of Sn or As, other than s levels, it can change that carrier's mass severalfold, and the other values change with the mass.", "Masses are in electron masses, at the polar phonons' energy from each band edge, and α is the Fröhlich coupling. The model leaves out short-range forces, which can trap a carrier whatever its α.", "The remaining notes are on the crystal's structure and ground state.", "With spin–orbit coupling a gap in r²SCAN+rVV10 is usually too narrow, so it needn't be nearer the real one than the gap without."], "caution": "Some of these results are doubtful; see the notes after them.", "values": {"electron_frohlich_coupling": 0.081, "electron_polaron_binding_meV": 2.7, "electron_polaron_mass_m_e": 0.068, "hole_frohlich_coupling": 0.204, "hole_polaron_binding_meV": 6.8, "hole_polaron_mass_m_e": 0.43, "mean_longitudinal_polar_phonon_meV": 33}, "structure": {"cell": {"a": 5.819, "c": 11.735}, "sites": [["Mg", "2a", 0, 0, 0], ["Ga", "4d", 0, 0.5, 0.25], ["Sn", "2b", 0, 0, 0.5], ["As", "8i", 0.2471, 0.2471, 0.1333]], "relaxed_in": "r²SCAN+rVV10", "starting_structure": "a calculated one from the Alexandria database"}, "ground_state": {"method": "r²SCAN+rVV10", "program": "dft", "energy_above_hull_meV_per_atom": 24, "magnetic_order": "none"}, "notes_on_the_results": {"notes": ["ε∞ is 11.02 and ε₀ is 13.3, and 1/ε∞ − 1/ε₀, as a mean over directions, is 0.0156. The longitudinal polar modes that screen most lie between 32 and 41 meV.", "Electrons, at Γ: the conductivity mass is 0.067, and α uses ⟨√m⟩² = 0.064. Summed over the polar modes, α is 0.08, and with a mean phonon of 33 meV the length √(ħ/2mω) is 42.3 Å. The polaron is bound by 2.7 meV, and its mass is 0.068.", "Holes, at Γ: the conductivity mass is 0.42, and α uses ⟨√m⟩² = 0.41, over 2 bands. Summed over the polar modes, α is 0.20, and with a mean phonon of 33 meV the length √(ħ/2mω) is 16.8 Å. The polaron is bound by 6.8 meV, and its mass is 0.43. With the band's anisotropy, the coupling adds to the polaron's mass, to first order, as α = 0.24 would in a round band. By direction and band, the masses run from about 0.056 to 3.3 or more, so one mass stands for them only roughly.", "Each band within 0.12 eV of an edge is calculated out to 0.4 Å⁻¹ from it, and interpolated smoothly between the calculated directions. The conductivity mass is from the carriers' mean squared speed in those bands, by Boltzmann's weights. Their kT is set to two fifths of the phonons' energy, so that a parabolic band's current would be carried at that energy.", "For the coupling and the range of masses, a band is taken as a parabola in each direction, which understates α and the polaron's mass where it flattens further out. Where it doesn't reach the phonons' energy, the parabola is fitted where it comes nearest to that, and is rough. In the coupling, a split-off band counts by its Boltzmann factor at 300 K, or is left out if it's over 0.04 eV away and flat in some direction. A polaron's mass is the conductivity mass times the factor that Feynman's whole solution gives for the ellipsoid that best fits its band.", "With so narrow a calculated gap, ε∞ and a light band's mass can be far off, and the polarons' values with them.", "The remaining notes are on the crystal's structure and ground state.", "At its size, the gap in r²SCAN+rVV10 is typically 20 to 40% too narrow, by our tests, and can be under half the real one."]}, "run_times": {"this_property": ["r²SCAN+rVV10 finite-difference Γ-point phonons with their ground state (8 atoms, 147 k-points): 42 s on 16 vCPUs (AMD EPYC).", "r²SCAN DFPT permittivity and Born charges with their ground state (8 atoms, 147 k-points, 147-point k-mesh for the density and further k-points of its own for the field's response): 46 s on 16 vCPUs (AMD EPYC).", "r²SCAN+rVV10 single point with band energies (8 atoms, 147 k-points, bands at 49 k-points): 13 s on 4 vCPUs (AMD EPYC).", "Together these used 24 vCPU-minutes."]}}